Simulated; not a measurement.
{"formula": "K2Mn3Cl8", "space_group": "C2/m", "property": "lattice thermal conductivity", "of": {"temperature_K": 300}, "method": {"name": "the phonons' Boltzmann equation with three-phonon, four-phonon and isotope scattering but none by spins, and wave-like tunnelling between branches, on forces from r²SCAN+U+rVV10", "program": "The DFT code, phono3py 4.13 and FourPhonon 1.3, with our own scripts for the force constants", "known_error": "In our test of r²SCAN near 300 K on 7 crystals with such strongly damped phonons, it was typically a factor of 1.4 from the measured value, and mostly too low. None of those was a metal or a magnet, or held hydrogen."}, "notes": ["The crystal is taken as perfectly ordered, and any mixing of its elements on one kind of site, as in a solid solution, would usually lower the conductivity, and greatly if their masses differ widely.", "The conductivity is a mean over directions, for the perfect lattice as it is at 0 K, whether or not that survives to this temperature.", "The force constants were fitted to the forces in 54 randomly displaced supercells, with Born charges found by perturbation theory with PBEsol+U, on the crystal as relaxed in that, with a U of 3.9 eV on Mn.", "The strongest bonds set the cubic forces' share, which says little of a loosely held atom.", "The carriers' medians are weighted by the heat that each mode carries, and that of the free path needn't be the product of the other two. These medians follow whichever modes still carry the heat, so more scattering can raise them.", "Branches are counted from the lowest at each wavevector.", "The phonons' mesh has 630 wavevectors, and a listed mode's share of the heat is that of all its equivalent wavevectors together. The modes nearest Γ also stand for the longer waves that the mesh misses, so their shares, and those of the lowest frequencies, depend on the mesh.", "Tunnelling between branches is in the conductivity, and is left out of the shares of the heat and of the medians.", "An element's sites are numbered in the order in which the structure lists them.", "The heat capacity and the diffusivity too are the vibrations' alone.", "Wavevectors q are in the reciprocal axes of the conventional cell.", "The remaining notes are on the crystal's structure and ground state.", "In our tests on five chlorides and bromides, the gap in r²SCAN with a U was up to 1.5 eV too narrow.", "r²SCAN+U+rVV10 can choose the wrong magnetic order, or give one to a crystal that really has none."], "caution": "Some of these results are doubtful; see the notes after them.", "structure": {"cell": {"a": 14.82, "b": 7.557, "c": 6.522, "beta": 107.93}, "sites": [["K", "4i", 0.2637, 0, 0.8322], ["Mn", "2a", 0, 0, 0], ["Mn", "4h", 0, 0.2608, 0.5], ["Cl", "4i", 0.0992, 0, 0.401], ["Cl", "4i", 0.3918, 0, 0.5482], ["Cl", "8j", 0.0981, 0.2325, 0.8916]], "relaxed_in": "r²SCAN+U+rVV10 (U = 1.7 eV on Mn)", "starting_structure": "a calculated one from the Alexandria database"}, "values": {"conductivity_W_per_m_K": 1.3, "conductivity_by_axis_W_per_m_K": {"a": 1.1, "b": 1.2, "c": 1.5}, "principal_conductivities_W_per_m_K": [1.0, 1.2, 1.5], "isotopically_pure_conductivity_W_per_m_K": 1.3, "conductivity_in_100_nm_grains_W_per_m_K": 1.0, "conductivity_by_axis_within_one_100_nm_grain_W_per_m_K": {"a": 0.89, "b": 1.0, "c": 1.2}, "frequency_below_which_heat_is_carried_in_100_nm_grains_cm-1": {"50%": 38, "90%": 112}, "percent_of_heat_by_the_lowest_three_branches_in_100_nm_grains": 71, "lattice_thermal_diffusivity_mm2_per_s": 0.86, "isochoric_heat_capacity_MJ_per_m3_K": 1.47, "heat_carriers": {"median_free_path_nm": 18, "median_speed_km_per_s": 2.0, "median_lifetime_ps": 7.6, "percent_of_heat_capacity_that_carries_half_the_heat": 0.8}, "frequency_below_which_heat_is_carried_cm-1": {"50%": 33, "90%": 95}, "percent_of_heat_by_frequency_cm-1": {"0 to 20": 24, "20 to 40": 39, "40 to 60": 17, "60 to 80": 7, "80 to 100": 4, "100 to 120": 2, "120 to 140": 2, "140 to 160": 2, "over 160": 4}, "percent_of_heat_by_branch": {"1": 24, "2": 26, "3": 27, "4": 5, "5": 2, "6": 2, "7 to 39": 15}, "modes_that_carry_the_most_heat": [{"branch": 3, "at": "q = (0, 1/7, 0)", "equivalent_wavevectors": 2, "frequency_cm-1": 24, "speed_km_per_s": 3.7, "lifetime_ps": 21, "percent_of_heat": 2.4}, {"branch": 3, "at": "q = (1/5, 0, 0)", "equivalent_wavevectors": 2, "frequency_cm-1": 17, "speed_km_per_s": 3.6, "lifetime_ps": 34, "percent_of_heat": 2.4}, {"branch": 3, "at": "q = (1/5, 1/7, 0)", "equivalent_wavevectors": 4, "frequency_cm-1": 28, "speed_km_per_s": 3.7, "lifetime_ps": 13, "percent_of_heat": 2.2}, {"branch": 3, "at": "q = (1/5, 1/7, −1/9)", "equivalent_wavevectors": 4, "frequency_cm-1": 33, "speed_km_per_s": 3.7, "lifetime_ps": 13, "percent_of_heat": 2.2}, {"branch": 1, "at": "q = (1/5, 1/7, 0)", "equivalent_wavevectors": 4, "frequency_cm-1": 15, "speed_km_per_s": 2.3, "lifetime_ps": 30, "percent_of_heat": 2.1}, {"branch": 3, "at": "q = (1/5, 0, −1/9)", "equivalent_wavevectors": 2, "frequency_cm-1": 26, "speed_km_per_s": 4.1, "lifetime_ps": 18, "percent_of_heat": 2.0}, {"branch": 3, "at": "q = (0, 1/7, 1/9)", "equivalent_wavevectors": 4, "frequency_cm-1": 35, "speed_km_per_s": 3.9, "lifetime_ps": 10.0, "percent_of_heat": 2.0}, {"branch": 3, "at": "q = (0, 0, 1/9)", "equivalent_wavevectors": 2, "frequency_cm-1": 24, "speed_km_per_s": 4.0, "lifetime_ps": 16, "percent_of_heat": 1.8}], "heat_capacity_weighted_anharmonic_linewidth_percent_of_frequency": 5.6, "cubic_forces_at_classical_thermal_displacements_percent_of_harmonic": 26, "four_phonon_percent_of_heat_carrying_phonons_scattering": 9, "tunnelling_percent_of_conductivity": 23}, "ground_state": {"method": "r²SCAN+U+rVV10", "program": "dft", "energy_above_hull_meV_per_atom": 25, "magnetic_order": "antiferromagnetic"}, "notes_on_the_results": {"notes": ["The direction of the lowest principal value lies 2° from the normal to b and c.", "The forces are those of the antiferromagnetic state that was calculated, at 0 K. Its spins then have less symmetry than the crystal, so the fit averages the force constants over their domains, and misses the harmonic forces by 0.2%. Heat that the spins carry is left out, and so is their scattering of phonons. That scattering would lower the lattice's part, above all where the spins are disordered. In our test at 300 K, MnF₂, MnO and MnTe, and NiO and Fe₂O₃ with a U, came out at 0.7 to 1.4 times their measured conductivities, but Cr₂O₃ at 3.4 times.", "The conductivity would be 8% higher without four-phonon scattering, and unchanged in the relaxation-time approximation.", "Our own correction for the longest sound waves, which phono3py's mesh samples poorly, gives 11% of the conductivity.", "The grains' walls are taken to scatter every phonon. The conductivity in grains includes 0.29 W/(m K) of tunnelling, which was calculated again with the walls' scattering added to the modes' widths. The values by axis within one grain include tunnelling.", "Tunnelling isn't calculated again for the mean values without four-phonon scattering and with one isotope of each element, but is held at 0.29 W/(m K).", "By the fitted force constants, the lowest optical mode at Γ is 62 cm⁻¹, with 49% of its kinetic energy on Cl (39% on Cl3), 27% on Mn (27% on Mn2) and 24% on K; and the lowest mode of the waves that double the cell, at the zone-boundary point q = (1, 0, 0), is 29 cm⁻¹, moving the atoms mostly along b, with 54% of its kinetic energy on Cl (21% on Cl2 and 18% on Cl1) and 44% on Mn (34% on Mn2). Under 40 cm⁻¹ the fit can be off by tens of cm⁻¹, and can hide a weak instability. A mode can be low because its atoms are heavy, so these shares needn't show which atom is held most loosely.", "At 300 K its phonons are strongly damped. Heat then also shifts their frequencies, which is left out, and can change the value by a third or more.", "A separate calculation of its harmonic spectrum, by frozen waves, found no imaginary mode at its own wavevectors."]}, "run_times": {"this_property": ["Drawing of randomly displaced supercells: 2 s on 4 vCPUs (AMD EPYC).", "r²SCAN+U+rVV10 single point, 58 runs (spin-polarised): from 10 s (78 atoms, 1 k-point) to 2.8 min (130 atoms, 2 k-points) on 16 vCPUs, summing to 32 min.", "PBEsol+U single point, 2 runs (26 atoms, spin-polarised): 8 s (18 k-points) and 14 s (60 k-points) on 16 vCPUs.", "PBEsol+U relaxation (26 atoms, 18 k-points, spin-polarised, 5 steps): 11 s on 16 vCPUs (AMD EPYC).", "PBEsol+U single point with band energies, 2 runs (26 atoms, 60 k-points, spin-polarised): 31 s (bands at 63 k-points) and 31 s (bands at 29 k-points) on 16 vCPUs.", "PBEsol+U DFPT permittivity and Born charges with their ground state (26 atoms, 18 k-points, further k-points of its own for the field's response, spin-polarised): 37 s on 16 vCPUs (AMD EPYC).", "phono3py and FourPhonon, phonon Boltzmann transport with three-phonon scattering and randomly sampled four-phonon processes, after a fit of force constants to given forces (13 atoms, 630 three-phonon q-points): 8.0 min on 16 vCPUs (AMD EPYC).", "Together these used 11 vCPU-hours."]}}